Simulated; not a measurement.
{"material": "amorphous SiO₂/largely crystalline HfO₂ with an oxide layer of 75% La and 25% Hg", "family": "dipole layers between amorphous silica and largely crystalline hafnia", "design": {"dopant": "La", "codopant": "Hg", "share": 25}, "added_cations_1e14_per_cm2": {"Hg": 1.81, "La": 5.44}, "method": "Learned potentials made this structure. NEP89 quenched the two films, and PET-MAD relaxed them, and then, with every mass set to 25 u, melted the middle of the stack at 5000 K, held it at 3200 K for 4.5 ps, cooled it to 1400 K in 9 ps and then to 100 K, and relaxed it. r²SCAN at 500 eV (PAW, Γ point, dipole correction) then relaxed it for up to 12 steps, towards 0.12 eV/Å. Atoms tagged 0 stayed where the potentials put them, and those tagged 2 moved as one body. The undoped stacks' and crystalline oxides' values were calculated beforehand in the DFT code, with the same PAW files. A threshold shift is the vacuum step of a blank, which is the same stack with a layer of HfO₂, less this stack's.", "check_against_measurements": "This method missed its check: for six elements, differences between mean shifts were 0.32 V off, where 0.25 was allowed and predicting no change gives 0.44. That supports a large change's direction, and not its size. The other quantities are unchecked. No measured shift was compared for Hg.", "limits": "There is no silicon channel, gate metal or fixed charge, and the layer was put at the interface by hand. The potentials have no explicit long-range electrostatics. PET-MAD's energies favour large dipoles more than r²SCAN's do, so it probably exaggerates differences between layers. The slab's free faces can set its gap. The melt's height is fixed by an assumed volume for each oxide, which the added thickness mostly repeats.", "note": "This is one small glass. Its step scatters from glass to glass by 0.6 to 1.2 V, depending on the layer, so only the mean of many is a prediction. A state's shares are as the DFT code divides it among the atoms, and another division would give other shares.", "zero_of_the_shifts": "The blank only adds HfO₂ to HfO₂, which should shift nothing, yet its vacuum step lies 0.26 ± 0.05 V from that of the stack with no layer, for an unknown cause. So the zero of these shifts is unsure by about that much, and those from the blank were mostly more negative than the measured ones.", "threshold_shift_of_all_cells_V": {"mean": -0.756, "standard_error": 0.068, "cells": 102, "mean_from_the_stack_with_no_layer": -0.483}, "r2SCAN": {"vacuum_step_hafnia_less_silica_eV": -0.502, "slab_gap_eV": 1.622, "highest_filled_state_shares": {"Si": 0.0, "O": 0.95, "Hf": 0.04, "La": 0.01, "Hg": 0.0}, "lowest_empty_state_shares": {"Si": 0.01, "O": 0.48, "Hf": 0.02, "La": 0.02, "Hg": 0.47}, "threshold_shift_V": -1.007, "largest_force_left_eV_per_angstrom": 0.169, "dopants": {"Hg": {"effective_coordination_number": 3.23, "oxygen_bond_angstrom": 2.207, "share_of_its_oxygens_on_Si": 0.33, "share_of_its_oxygens_on_Hf": 0.67}, "La": {"effective_coordination_number": 5.65, "oxygen_bond_angstrom": 2.425, "share_of_its_oxygens_on_Si": 0.31, "share_of_its_oxygens_on_Hf": 0.69}}, "Si_O_Si_bridges": 42, "oxygens_on_one_Si": 12, "O_O_bonds": 0}, "structure_from_the_learned_potentials": {"cell_angstrom": [10.5, 10.5, 30.0], "elements": "Si O O O O O O Si O Si O O Si O Si Si O O O O O O O Si O Si Si Si O Si O O Si O Si O O O Si Si O O O O O O Si Si O O O O O O Si Si O O O O O Si Si O O O O Si O Si O Si O Hf Hf O Hf Hf Hf O O Hf Hf O O Hf Hf O Hf O O O O O O O Hf O Hf Hf O O O Hf O O O O O O Hf O O Hf O O O Hf O O O Hf O O O Hf O Hf O O O O O O O Hf Hf O Hf Hf O O O O O O La O La O O O O La La Hg O Hg La O O La O", "tags": "0001010101010001011001101010100111000001011010011110001100101100101111101222212122212212112121222111122122112211111112222221122111212121122121111111111111111111111", "positions_angstrom": [[4.192, 7.309, 6.596], [10.113, 2.678, 7.272], [5.676, 0.878, 5.474], [4.398, 4.797, 12.418], [7.445, 2.252, 6.979], [3.4, 7.156, 12.647], [2.158, 2.069, 6.75], [5.627, 9.453, 11.603], [2.629, 6.923, 6.368], [1.356, 0.829, 12.746], [1.363, 6.406, 8.696], [2.341, 5.308, 10.948], [7.486, 5.762, 8.93], [6.693, 7.176, 8.817], [5.198, 10.013, 6.293], [8.427, 9.669, 10.74], [8.448, 8.192, 6.729], [7.663, 5.321, 10.459], [0.856, 8.163, 13.424], [10.499, 6.681, 6.328], [5.989, 3.708, 5.606], [3.847, 2.663, 10.764], [1.277, 7.626, 10.816], [3.377, 1.341, 7.546], [4.761, 10.131, 15.917], [1.363, 6.176, 7.068], [6.194, 9.431, 16.356], [5.959, 2.256, 6.356], [5.223, 0.509, 11.568], [1.162, 3.162, 7.432], [6.44, 9.789, 7.314], [8.716, 5.509, 12.832], [1.149, 6.134, 10.248], [9.772, 9.044, 11.334], [8.837, 1.728, 7.576], [5.156, 6.067, 6.236], [8.263, 9.516, 9.132], [6.666, 4.734, 7.976], [5.213, 7.354, 9.434], [8.946, 4.857, 11.376], [4.788, 8.552, 5.689], [6.524, 2.567, 10.812], [4.74, 6.18, 10.4], [4.737, 2.256, 7.456], [8.264, 0.654, 11.379], [1.644, 3.34, 8.987], [6.424, 5.077, 6.382], [8.072, 2.077, 10.644], [8.982, 3.236, 11.311], [2.498, 0.881, 13.919], [5.995, 4.319, 18.908], [8.926, 6.031, 8.246], [8.643, 1.626, 9.184], [3.774, 10.405, 6.962], [5.148, 2.138, 11.603], [4.685, 4.11, 13.83], [4.245, 7.67, 8.193], [7.83, 5.786, 5.881], [5.015, 8.723, 10.312], [1.404, 4.589, 6.745], [7.202, 8.909, 11.513], [0.738, 8.66, 11.886], [8.938, 6.659, 6.736], [8.978, 0.225, 6.964], [10.416, 0.584, 13.487], [2.813, 1.052, 9.043], [10.278, 5.423, 10.676], [2.396, 2.261, 10.098], [1.468, 1.867, 11.421], [3.663, 5.96, 11.629], [5.278, 8.908, 13.072], [8.029, 9.513, 7.522], [2.621, 4.414, 18.872], [9.622, 1.418, 24.1], [4.375, 9.251, 22.999], [0.876, 7.812, 24.523], [6.123, 1.416, 24.1], [9.399, 9.874, 14.886], [9.622, 6.667, 24.099], [4.55, 9.456, 20.614], [2.624, 8.135, 22.706], [7.872, 9.254, 23.002], [2.624, 6.664, 24.096], [0.962, 6.716, 20.064], [0.87, 5.372, 24.465], [0.874, 4.001, 22.997], [9.642, 5.632, 20.309], [7.868, 5.374, 24.472], [0.978, 2.914, 19.064], [0.919, 9.557, 20.815], [7.874, 2.566, 24.526], [7.922, 6.804, 20.724], [6.124, 2.887, 22.711], [8.707, 8.191, 14.2], [7.875, 7.816, 24.526], [4.373, 7.813, 24.525], [7.872, 4.004, 23.0], [9.244, 6.879, 18.573], [7.849, 8.195, 19.241], [6.112, 0.458, 20.427], [7.57, 9.409, 20.824], [2.624, 2.884, 22.705], [4.371, 2.563, 24.524], [4.402, 8.119, 18.857], [7.869, 0.125, 24.475], [9.612, 0.165, 22.515], [1.072, 6.094, 16.269], [4.377, 4.268, 20.89], [0.876, 2.563, 24.524], [2.619, 0.16, 22.514], [2.54, 5.613, 20.493], [6.223, 6.935, 18.82], [2.782, 9.334, 18.706], [2.665, 4.799, 16.772], [7.605, 10.166, 15.895], [1.476, 3.208, 16.908], [1.048, 1.546, 20.589], [0.874, 9.251, 22.998], [9.622, 8.139, 22.711], [6.119, 0.164, 22.514], [0.87, 0.122, 24.467], [4.373, 4.002, 22.998], [2.62, 5.41, 22.513], [7.952, 1.384, 20.481], [4.176, 6.799, 20.329], [6.124, 6.664, 24.099], [6.118, 5.413, 22.513], [6.207, 5.59, 20.442], [4.291, 3.468, 17.139], [4.327, 1.514, 20.758], [4.374, 0.122, 24.47], [3.408, 4.079, 14.864], [6.124, 8.137, 22.711], [5.88, 1.625, 18.757], [9.611, 5.414, 22.514], [4.41, 2.955, 19.242], [9.781, 0.406, 20.332], [9.623, 2.888, 22.711], [2.624, 1.415, 24.097], [2.664, 0.238, 20.321], [4.373, 5.371, 24.469], [5.864, 5.012, 14.493], [7.89, 4.31, 20.786], [0.897, 4.231, 20.88], [0.277, 9.418, 16.104], [6.188, 7.867, 15.772], [3.196, 8.904, 14.063], [5.107, 2.611, 13.196], [0.683, 8.265, 18.14], [3.666, 6.652, 17.468], [9.375, 9.518, 18.899], [7.904, 4.372, 16.694], [1.784, 9.911, 11.962], [5.961, 5.531, 16.832], [6.867, 7.1, 13.552], [10.328, 6.402, 14.166], [9.936, 4.291, 18.824], [9.74, 5.153, 16.559], [3.231, 1.607, 16.178], [6.161, 9.294, 18.071], [2.779, 1.664, 18.681], [7.958, 2.841, 18.61], [9.978, 1.627, 18.651]]}, "structure_after_r2SCAN": {"cell_angstrom": [10.5, 10.5, 30.0], "elements": "Si O O O O O O Si O Si O O Si O Si Si O O O O O O O Si O Si Si Si O Si O O Si O Si O O O Si Si O O O O O O Si Si O O O O O O Si Si O O O O O Si Si O O O O Si O Si O Si O Hf Hf O Hf Hf Hf O O Hf Hf O O Hf Hf O Hf O O O O O O O Hf O Hf Hf O O O Hf O O O O O O Hf O O Hf O O O Hf O O O Hf O O O Hf O Hf O O O O O O O Hf Hf O Hf Hf O O O O O O La O La O O O O La La Hg O Hg La O O La O", "tags": "0001010101010001011001101010100111000001011010011110001100101100101111101222212122212212112121222111122122112211111112222221122111212121122121111111111111111111111", "positions_angstrom": [[4.192, 7.309, 6.596], [10.113, 2.678, 7.272], [5.676, 0.878, 5.474], [4.726, 4.605, 12.091], [7.445, 2.252, 6.979], [3.336, 6.73, 12.722], [2.158, 2.069, 6.75], [5.604, 9.331, 11.654], [2.629, 6.923, 6.368], [1.567, 0.62, 12.519], [1.363, 6.406, 8.696], [2.424, 5.042, 10.851], [7.486, 5.762, 8.93], [6.693, 7.176, 8.817], [5.198, 10.013, 6.293], [8.437, 9.586, 10.731], [8.448, 8.192, 6.729], [7.724, 5.291, 10.45], [0.97, 8.329, 13.279], [10.499, 6.681, 6.328], [5.989, 3.708, 5.606], [3.936, 2.558, 10.707], [1.259, 7.284, 10.968], [3.377, 1.341, 7.546], [5.543, 10.055, 15.834], [1.363, 6.176, 7.068], [6.904, 9.266, 16.249], [5.959, 2.256, 6.356], [5.272, 0.385, 11.587], [1.162, 3.162, 7.432], [6.44, 9.789, 7.314], [9.03, 5.51, 12.702], [1.208, 5.886, 10.194], [9.701, 8.752, 11.248], [8.837, 1.728, 7.576], [5.156, 6.067, 6.236], [8.263, 9.516, 9.132], [6.666, 4.734, 7.976], [5.213, 7.354, 9.434], [9.037, 4.753, 11.295], [4.788, 8.552, 5.689], [6.569, 2.405, 10.695], [4.685, 6.151, 10.298], [4.737, 2.256, 7.456], [8.415, 0.562, 11.387], [1.644, 3.34, 8.987], [6.424, 5.077, 6.382], [8.127, 1.979, 10.664], [8.955, 3.147, 11.393], [2.838, 0.394, 13.526], [6.793, 3.793, 18.377], [8.926, 6.031, 8.246], [8.643, 1.626, 9.184], [3.774, 10.405, 6.962], [5.227, 1.996, 11.512], [5.079, 4.036, 13.532], [4.245, 7.67, 8.193], [7.83, 5.786, 5.881], [5.003, 8.688, 10.32], [1.404, 4.589, 6.745], [7.202, 8.866, 11.522], [0.748, 8.592, 11.685], [8.938, 6.659, 6.736], [8.978, 0.225, 6.964], [10.721, 0.431, 13.438], [2.813, 1.052, 9.043], [10.354, 5.092, 10.452], [2.444, 2.268, 10.086], [1.578, 1.893, 11.432], [3.732, 5.721, 11.55], [5.259, 8.651, 13.054], [8.029, 9.513, 7.522], [3.432, 3.835, 18.412], [10.448, 0.785, 23.56], [5.2, 8.618, 22.459], [1.702, 7.179, 23.983], [6.949, 0.783, 23.56], [10.156, 9.518, 14.816], [10.448, 6.034, 23.559], [5.315, 8.842, 20.206], [3.45, 7.502, 22.166], [8.698, 8.621, 22.462], [3.45, 6.031, 23.556], [1.782, 6.117, 19.624], [1.696, 4.738, 23.926], [1.699, 3.368, 22.457], [10.448, 5.023, 19.812], [8.694, 4.741, 23.932], [1.765, 2.348, 18.555], [1.711, 8.943, 20.215], [8.7, 1.933, 23.986], [8.724, 6.213, 20.245], [6.95, 2.254, 22.171], [9.213, 7.845, 14.346], [8.7, 7.182, 23.987], [5.198, 7.179, 23.985], [8.698, 3.371, 22.46], [10.072, 6.312, 18.126], [8.678, 7.619, 18.788], [6.926, -0.15, 19.834], [8.484, 8.839, 20.34], [3.449, 2.251, 22.165], [5.197, 1.93, 23.985], [5.221, 7.605, 18.482], [8.694, -0.508, 23.935], [10.437, -0.468, 21.975], [1.751, 5.809, 15.858], [5.206, 3.654, 20.359], [1.702, 1.93, 23.984], [3.445, -0.473, 21.974], [3.38, 5.033, 20.0], [7.024, 6.442, 18.322], [3.643, 8.84, 18.213], [3.294, 4.462, 16.408], [8.352, 9.93, 15.825], [2.177, 2.788, 16.446], [1.836, 0.95, 20.076], [1.7, 8.618, 22.458], [10.448, 7.506, 22.171], [6.944, -0.469, 21.975], [1.696, -0.511, 23.928], [5.199, 3.369, 22.458], [3.446, 4.777, 21.973], [8.731, 0.797, 19.921], [5.035, 6.198, 19.885], [6.949, 6.031, 23.559], [6.943, 4.78, 21.973], [7.022, 5.023, 19.939], [5.035, 3.134, 16.555], [5.148, 0.918, 20.178], [5.2, -0.512, 23.93], [3.804, 4.069, 14.506], [6.95, 7.504, 22.171], [6.697, 1.134, 18.218], [10.437, 4.781, 21.974], [5.208, 2.401, 18.696], [10.551, -0.178, 19.806], [10.449, 2.255, 22.171], [3.449, 0.782, 23.558], [3.463, -0.291, 19.802], [5.199, 4.737, 23.929], [6.307, 4.926, 14.076], [8.709, 3.712, 20.226], [1.704, 3.628, 20.347], [1.305, 9.053, 15.764], [6.736, 7.706, 15.685], [3.223, 8.426, 14.231], [5.346, 2.455, 13.106], [1.542, 7.74, 17.872], [4.299, 6.199, 17.147], [10.146, 8.968, 18.333], [8.672, 3.876, 16.154], [1.615, 9.901, 11.387], [6.717, 5.02, 16.41], [7.271, 7.13, 13.466], [10.82, 6.211, 13.861], [10.735, 3.739, 18.28], [10.485, 4.711, 16.112], [3.961, 1.305, 15.602], [6.943, 8.976, 17.959], [3.562, 1.163, 18.138], [8.758, 2.274, 18.062], [10.772, 1.059, 18.132]]}, "run_times": ["melt and quench of 2 cells with the learned potential PET-MAD, 64 runs (163 atoms): 2,840 to 6,545 s each on 4 vCPUs (AMD EPYC, Intel Xeon).", "r²SCAN relaxation, 112 runs (163 atoms): 130 to 1,193 s each on 16 vCPUs (AMD EPYC, Intel Xeon).", "HSE06 single point, 4 runs (163 atoms): 837 to 1,008 s each on 16 vCPUs (Intel Xeon)."]}